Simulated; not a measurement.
{"property": "energy of a planar fault", "host": "Cu3Pd", "host_structure": "L1₂", "fault": "superlattice extrinsic stacking fault on (1 1 1), with a shift of 1/3[-1 -1 2] on each of two neighbouring planes", "series": ["The superlattice extrinsic stacking fault on (1 1 1), with a shift of 1/3[-1 -1 2] on each of two neighbouring planes in L1₂ crystals", "Planar faults in L1₂ Cu3Pd"], "definition": "The energy is the excess over the perfect crystal, for each unit of the fault's area.", "method": "r²SCAN, with plane waves and PAW, in a periodic cell of 44 atoms with no vacuum, and one fault in its 23 Å. The learned potential PET-MAD relaxed 4 shaken starts, and 4 in cells doubled in the plane. r²SCAN relaxed the ideal structure, the potential's lowest and a shake of the best, with the atoms and the cell's third vector free. No atom was added or removed. The plane waves faded out smoothly about a cutoff of 450 eV, with Gaussian smearing of 0.2 eV, and energies are taken to zero width. It was relaxed on 8×8×2 (generalised) k-points, and its energy is on 16×16×4 (generalised). The DFT code's search for lower electronic states ran on each final structure, on the coarser mesh, and included magnetic ones. PBEsol, RPBE and LDA repeated it as single points on r²SCAN's structures, at 360, 360 and 360 eV. The structures were scaled by 0.995 for PBEsol, 1.024 for RPBE and 0.984 for LDA, which brings the pure host to that functional's own volume. There is no spin–orbit coupling, and no vibration or temperature. Neighbours are listed out to 3.17 Å, or to 1.22 times the nearest one's distance if that is more.", "known_errors": "This method missed its check against measurements. On 15 faults in eight ordered metals the median error was 41% (57 mJ/m²), 13 were too high, seven of them twofold or more, and only 52 of 75 pairs were in the right order. Cells half as long again moved 14 faults' energies by 1.2 mJ/m² (0.5%) on average, and at most by 9 (2.5%). A search with about three times the starts changed none of 19 boundaries drawn at random. A metal's expansion is an estimate, corrected by the finer mesh's stress and a guessed stiffness, and can differ by 0.05 Å from its relaxed structure's.", "fault_energy_mJ_per_m2": {"r2SCAN": 10.8, "PBEsol": 20.7, "RPBE": 17.5, "LDA": 18.3}, "agreement": "The methods agree on the sign. They span 9.9, or 59% of their mean size.", "at_the_fault_r2SCAN": {"energy_for_each_cell_of_the_plane_meV": 15.8, "area_of_that_cell_ang2": 23.36, "on_the_coarser_mesh_mJ_per_m2": -1.5, "expansion_along_the_normal_ang": -0.04, "nearest_inequivalent_atoms": [{"element": "Cu", "height_ang": -4.24, "neighbours_ang": "4 Cu at 2.588, 1 Pd at 2.590, 2 Cu at 2.594, 3 Pd at 2.597, 2 Cu at 2.599", "bader_charge_e": 0.13}, {"element": "Pd", "height_ang": -4.21, "neighbours_ang": "9 Cu at 2.598, 3 Cu at 2.605", "bader_charge_e": -0.38}, {"element": "Cu", "height_ang": -2.12, "neighbours_ang": "2 Cu at 2.532, 2 Cu at 2.582, 2 Cu at 2.587, 3 Pd at 2.598, 1 Pd at 2.614, 2 Cu at 2.661", "bader_charge_e": 0.12}, {"element": "Pd", "height_ang": -2.11, "neighbours_ang": "3 Cu at 2.591, 9 Cu at 2.597", "bader_charge_e": -0.38}, {"element": "Cu", "height_ang": 0.0, "neighbours_ang": "4 Cu at 2.582, 2 Pd at 2.591, 4 Cu at 2.597, 2 Pd at 2.597", "bader_charge_e": 0.13}, {"element": "Pd", "height_ang": 0.0, "neighbours_ang": "6 Cu at 2.597, 6 Cu at 2.614", "bader_charge_e": -0.37}]}, "starts_on_the_coarser_mesh_r2SCAN": [{"start": "the ideal structure", "atoms": 44, "energy_mJ_per_m2": -1.5, "sideways_move_from_the_ideal_ang": 0.0, "ended": "as the one given"}, {"start": "the potential's lowest", "atoms": 44, "energy_mJ_per_m2": -1.6, "sideways_move_from_the_ideal_ang": 0.0}, {"start": "a shake of the best", "atoms": 44, "energy_mJ_per_m2": -1.6, "sideways_move_from_the_ideal_ang": 0.0}], "perfect_crystal_r2SCAN": {"space_group": "Pm-3m (221)", "unstrained_cell_to_which_the_indices_refer": {"a_ang": 3.672, "b_ang": 3.672, "c_ang": 3.672, "alpha": 90.0, "beta": 90.0, "gamma": 90.0}, "bulk_modulus_at_fixed_shape_and_sites_GPa": 168, "atoms": [{"element": "Cu", "neighbours_ang": "8 Cu at 2.597, 4 Pd at 2.597", "bader_charge_e": 0.13}, {"element": "Pd", "neighbours_ang": "12 Cu at 2.597", "bader_charge_e": -0.39}]}, "structure_r2SCAN": {"space_group": "R-3m (166)", "cell_ang": [[5.194, 0.0, 0.0], [2.597, 4.498, 0.0], [-2.597, 1.499, 23.289]], "atoms_ang": ["Cu 3.896 3.748 1.079", "Cu 5.194 1.500 1.079", "Cu 6.491 3.748 1.079", "Pd 2.597 1.499 1.083", "Cu 3.898 0.748 3.200", "Cu 2.597 3.002 3.200", "Cu 1.295 0.748 3.200", "Pd 5.194 2.998 3.197", "Cu 1.300 2.248 5.309", "Cu 5.194 4.499 5.309", "Cu 3.894 2.248 5.309", "Pd 2.597 4.498 5.332", "Cu 3.927 3.730 7.429", "Cu 0.000 1.536 7.429", "Cu 1.266 3.730 7.429", "Pd 2.597 1.499 7.431", "Cu 1.298 2.249 9.544", "Cu 5.194 4.498 9.544", "Cu 3.895 2.249 9.544", "Pd 2.597 4.498 9.544", "Cu -1.331 0.768 11.659", "Cu 2.597 2.961 11.659", "Cu 1.331 0.768 11.659", "Pd 0.000 2.998 11.657", "Cu 1.297 2.250 13.779", "Cu 5.194 4.496 13.779", "Cu 3.896 2.250 13.779", "Pd 2.597 4.498 13.756", "Cu 3.892 3.750 15.889", "Cu 0.000 1.496 15.889", "Cu 1.301 3.750 15.889", "Pd 2.597 1.499 15.891", "Cu 1.298 5.248 18.009", "Cu 2.597 2.998 18.009", "Cu 3.896 5.248 18.009", "Pd 0.000 2.998 18.005", "Cu 1.298 2.249 20.129", "Cu 0.000 4.498 20.129", "Cu -1.298 2.249 20.129", "Pd 2.597 4.498 20.127", "Cu 3.895 3.748 22.248", "Cu 0.000 1.499 22.248", "Cu 1.298 3.748 22.248", "Pd 2.597 1.499 22.251"]}, "run_times": ["r²SCAN relaxation of the perfect crystal, in the DFT code (4 atoms): 22 s on 8 vCPUs (AMD EPYC).", "a search of a boundary's structures on the learned potential PET-MAD (44 atoms): 53 s on 16 vCPUs (AMD EPYC).", "r²SCAN relaxation of a fault, with single points of it and of the perfect crystal, in the DFT code (44 atoms): 2,712 s on 16 vCPUs (Intel Xeon).", "PBEsol search for the perfect crystal's volume, in the DFT code (4 atoms): 15 s on 8 vCPUs (Intel Xeon).", "PBEsol single points on r²SCAN's structures, in the DFT code (44 atoms): 385 s on 16 vCPUs (Intel Xeon 6975P-C).", "RPBE search for the perfect crystal's volume, in the DFT code (4 atoms): 21 s on 8 vCPUs (Intel Xeon).", "RPBE single points on r²SCAN's structures, in the DFT code (44 atoms): 380 s on 16 vCPUs (AMD EPYC 9755).", "LDA search for the perfect crystal's volume, in the DFT code (4 atoms): 13 s on 8 vCPUs (Intel Xeon).", "LDA single points on r²SCAN's structures, in the DFT code (44 atoms): 376 s on 16 vCPUs (Intel Xeon 6975P-C)."]}